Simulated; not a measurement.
{"formula": "Si", "crystal": "Si", "space_group": "Fd-3m", "property": "how much a point defect lowers the lattice thermal conductivity", "of": {"defect": "Ca on Si's site", "site": "8a (0.125, 0.125, 0.125)", "charge": 1, "unpaired_electrons": 1, "guest's_distance_from_that_site_in_r²SCAN_Å": 0.89, "masses_amu": {"Ca": 40.1, "Si": 28.1}, "1e20_per_cm3_as_percent_of_the_atoms": 0.2}, "series": ["Defects on Si's site in Si, at a charge of +1, as scatterers of heat", "Ca on Si's site in Si, at each charge, as a scatterer of heat", "Ca on Si's site in different crystals, at a charge of +1, as a scatterer of heat"], "method": {"programs": "VASP 6.6.1 for the forces, phono3py 4.13 for three-phonon scattering and the Boltzmann equation, FourPhonon 1.3 for four-phonon scattering, and our own scripts for the sum over the three lowest branches, isotope scattering (by Tamura's formula), relaxations, force constants and T-matrix", "steps": ["The defect's spin and starting structure were taken from a separate search of ours in VASP, among several structures. By that search's energies in r²SCAN, set against HSE06's band edges, this is its stable charge for Fermi levels from 0.02 to 0.53 eV above the valence-band top, in a gap of 1.14 eV.", "It was relaxed in r²SCAN in supercells of 64 and 216 sites, and from r²SCAN's structure in HSE06 and in PBEsol in 64, each at that method's own lattice constants, in a uniform background charge, with its spin held. Its distances and stretching constants are given for the large supercell in r²SCAN, and for the small one in the other two. ", "In each of those, force constants were calculated for the guest and its first neighbours, and for any far-moved or spin-bearing atoms and their neighbours, by moves of ±0.02 Å, with symmetry used for equivalent atoms. HSE06 and PBEsol take the change from the small supercell to the large one from r²SCAN. Further out, to about 11 Å, the change in the force constants comes from the defect's strain and the pure crystal's third-order constants.", "Each phonon's rate of scattering is the T-matrix's, which holds to all orders for one defect in an endless crystal (after Mingo and others, 2010). It's averaged over the defect's orientations, multiplied by the concentration, and added to the phonon's other rates. A rate that is given for a frequency is a weighted mean over the phonons within about 12% of it, each scaled to it as the fourth power (or within about 20% and as the square, for the pure crystal's). So near a sharp resonance it can be far from the rate at that very frequency. Mass and bonds interfere, so their separate parts don't add up to the whole. A resonance here is a frequency at which one scattering channel's phase shift rises through an odd multiple of π/2, where that channel scatters as strongly as it can. It may be sharp or very broad, and is counted only if the shift goes on by at least 0.1π before it falls back. The shifts are found with the crystal's spectrum smoothed over about 0.2% of its highest frequency, so a resonance that needs a sharper feature of that spectrum, such as a flat band's edge, isn't counted. In 200 tests on coarser grids of frequencies and wavevectors, 96% gave the same result within 3%. In the others the lowest resonance moved by up to 60%, or was found on only one grid.", "The pure crystal was relaxed in each method, at 0 K and with no thermal expansion. HSE06's was relaxed in r²SCAN with the hybrid's change in the forces and stress added, as found in a supercell of 64 atoms.", "Its harmonic force constants come from moving each atom by ±0.02 Å, in r²SCAN in a supercell of 216 atoms. HSE06's and PBEsol's are those, plus the method's own difference from r²SCAN in 64 atoms. Each supercell has one k-point, away from Γ, and a cutoff of 420 eV.", "Its third- and fourth-order constants were fitted to the forces in small, randomly shaken supercells, in r²SCAN and in PBEsol. HSE06 has no fit of its own. It takes r²SCAN's, with the third order multiplied by 1.02, the ratio of the two methods' cubic forces in one shaken supercell.", "The conductivity is the lattice's alone, with three-phonon, four-phonon and natural isotope scattering, and is a mean over directions unless one is named. Relaxation times were summed over a mesh of 29,791 wavevectors, except in the three lowest branches, which our own script summed over 6,000 distinct ones that crowd towards Γ. There the three- and four-phonon rates are interpolated, with the three-phonon ones near Γ calculated on meshes two and four times as fine. For longer waves than were calculated, both are taken to fall as the square of the frequency. What the full solution of the Boltzmann equation adds to the relaxation times' result was taken from a mesh of 9,261 wavevectors, and the tunnelling between branches was added."], "known_error": "This method missed our pass mark against measurements at 300 K. For 11 impurities that give few free carriers, r²SCAN's added thermal resistivity is typically off by a factor of 1.6, either way, where the mark was 1.5. The worst three are off by 2.5 to 3, and the conductivity itself typically by 22%. Of 21 pairs of their samples that differ clearly, 15 are in the right order. A twelfth impurity gave no result. It's much worse for dopants that give free carriers. For five in Si, 3C-SiC and GaN, the measured added resistivity is typically four times r²SCAN's, and can be far more, probably because the carriers' own scattering is left out. So these values aren't those of a crystal with that many free carriers. The change in the force constants is cut off beyond the nearest atoms, in every method alike. Against r²SCAN's own forces for a frozen sound wave, on ten dopants, that put the bonds' part of the scattering off by about 10% in the middle of the acoustic band, and by a typical factor of 1.5 (2.7 at worst) at the lowest frequencies tested, either way. Against published calculations of 12 defects, r²SCAN's added resistivity is within 40% for nine. For three shallow dopants it's about two to four times smaller than theirs, which we haven't explained."}, "results": {"r²SCAN": {"mean_conductivity_at_300_K_without_free_carriers_W_per_m_K": {"pure": 159, "1e17 per cm³": 157, "1e18 per cm³": 148, "1e19 per cm³": 110, "1e20 per cm³": 44.5, "1e21 per cm³": 12.5}, "defects_per_cm3_that_lower_it_by": {"a tenth": 1.7e+18, "half": 2.8e+19}, "with_1e20_defects_per_cm3": {"fall_at_300_K_percent": 72, "added_thermal_resistivity_at_300_K_m_K_per_kW": 16, "conductivity_at_300_K_with_part_of_the_scattering_W_per_m_K": {"the change of mass alone": 146, "the change of the bonds alone": 46.6}, "other_conductivities_W_per_m_K": {"at 200 K": {"pure": 285, "with_defects": 57.3}, "at 400 K": {"pure": 110, "with_defects": 37.8}, "at 600 K": {"pure": 67.1, "with_defects": 29.4}, "with boundaries that limit free paths to 20 nm, at 300 K": {"pure": 17.9, "with_defects": 11.8}, "with boundaries that limit free paths to 100 nm, at 300 K": {"pure": 46.2, "with_defects": 20.1}, "with boundaries that limit free paths to 1000 nm, at 300 K": {"pure": 95.0, "with_defects": 27.7}}, "below_which_half_of_the_heat_is_carried_by_relaxation_times_at_300_K": {"frequency_THz": {"pure": 3.1}, "free_path_nm": {"pure": 370}}, "mean_scattering_rates_of_phonons_at_300_K_per_ns": {"1 THz": {"by_their_mass_alone": 0.0049, "in_the_pure_crystal": 0.95}, "1.5 THz": {"by_their_mass_alone": 0.027, "in_the_pure_crystal": 2.5}, "2 THz": {"by_their_mass_alone": 0.1, "in_the_pure_crystal": 5.5}, "3 THz": {"by_their_mass_alone": 0.97, "in_the_pure_crystal": 14}, "4 THz": {"by_their_mass_alone": 6.9, "in_the_pure_crystal": 41}, "6 THz": {"by_their_mass_alone": 7.2, "in_the_pure_crystal": 53}}}, "lowest_resonance": {"frequency_THz": 0.94}, "the_guest's_neighbours": [{"to": "2 Si", "distance_Å": 2.78, "stretching_constant_eV_per_Å2": 4.4}, {"to": "2 Si", "distance_Å": 2.95, "stretching_constant_eV_per_Å2": 2.8}], "Si's_neighbours_in_the_pure_crystal": [{"to": "4 Si", "distance_Å": 2.36, "stretching_constant_eV_per_Å2": 7.8}], "principal_stiffnesses_against_moving_that_atom_alone_eV_per_Å2": {"Ca": [2.0, 4.0, 8.3], "Si in the pure crystal": [13.8, 13.8, 13.8]}}, "HSE06": {"no_result": "In r²SCAN, its distortion in the large supercell is much like that in the small one, but turned or mirrored. So the force constants that HSE06 takes from r²SCAN don't fit its own, and no values are given."}, "PBEsol": {"no_result": "Relaxed in PBEsol with one k-point, it left r²SCAN's structure, so it was relaxed again with 4 symmetric ones. Relaxed in PBEsol, in the small supercell with 4 symmetric k-points, its highest filled level reaches the lowest empty one of that spin. Its vibrations would then mix those levels, which force constants don't describe."}}, "structure": {"host": {"cell_in_Å": {"r²SCAN": {"a": 5.44}, "HSE06": {"a": 5.432}, "PBEsol": {"a": 5.436}}, "sites_in_r²SCAN": [["Si", "8a", 0.125, 0.125, 0.125]], "origin_choice": 2, "starting_structure": "a measured one from the Crystallography Open Database"}, "the_guest's_place_in_r²SCAN_as_fractions_of_the_cell": [0.107, 0.144, 0.286], "nearby_atoms_in_r²SCAN_in_Å_from_the_guest_with_x_along_a_and_y_in_the_plane_of_a_and_b": [["Ca", 0.0, 0.0, 0.0], ["Si", 1.88, -1.88, 0.8], ["Si", -1.84, 1.84, 0.99], ["Si", 1.43, 1.22, -2.27], ["Si", -1.22, -1.44, -2.27], ["Si", 0.12, 2.7, 1.91], ["Si", -2.7, -0.13, 1.91], ["Si", 0.09, -2.89, 1.89], ["Si", 2.89, -0.1, 1.89], ["Si", 1.45, 1.24, 3.22], ["Si", -1.24, -1.45, 3.22], ["Si", -2.59, -2.8, -0.9], ["Si", 2.8, 2.58, -0.9], ["Si", -2.7, 2.7, -0.96]]}, "notes": {"on all the methods": ["These values are for this defect alone, spread at random, with no clusters or precipitates. The higher concentrations may be far more than the crystal can dissolve.", "A charged defect comes with free carriers or with other defects that balance its charge, and their own scattering is left out, as is any heat that carriers conduct. For a shallow dopant, the free carriers can scatter more than the dopant does.", "Scattering by the defect's spin, or by its hopping between equivalent distortions, is left out.", "In r²SCAN the guest has moved 0.9 Å off the site of the Si that it replaces, so it isn't a plain substitution.", "In r²SCAN the defect has less symmetry in the small supercell than in the large one. So where HSE06 and PBEsol split neighbours or stiffnesses that are alike in r²SCAN, that's probably their small supercell's doing.", "Spin–orbit coupling is left out.", "In r²SCAN, the added resistivity at 1e20 per cm³ changes by 3.1% without the finest mesh of wavevectors, by relaxation times.", "The pure crystal's own force constants and scattering rates were calculated once beforehand, in 83 core-hours, which the runs below leave out.", "VASP prints its BRMIX warning once in a charged cell's first, rough run, since that starts from neutral atoms' density. That one is harmless."], "on r²SCAN": ["An atom beside the defect is held so loosely that it would move by 0.28 Å (root mean square) along its softest direction at 300 K, against 0.07 Å in the pure crystal. Harmonic force constants describe that poorly, so these values are rough.", "In the large supercell it relaxed to roughly a turned or mirrored copy of its structure in the small one, with an atom 0.50 Å away from its place there. So only the large supercell's force constants are used."]}, "run_times": ["r²SCAN relaxation in VASP, 6 runs (64 to 216 atoms): 497 to 2,530 s each on 32 vCPUs (AMD EPYC, Intel Xeon).", "r²SCAN relaxation in VASP, 3 runs (64 atoms): 67 to 920 s each on 16 vCPUs (AMD EPYC, Intel Xeon).", "r²SCAN force constants in VASP, 4 runs (64 atoms): 253 to 1,583 s each on 16 vCPUs (AMD EPYC, Intel Xeon).", "the change in the force constants, and the supercell's stability, 4 runs: 1 to 2 s each on 4 vCPUs (AMD EPYC).", "r²SCAN force constants in VASP, 8 runs (216 atoms): 1,601 to 3,245 s each on 32 vCPUs (AMD EPYC, Intel Xeon).", "the T-matrix, and the Boltzmann equation in phono3py: 311 s on 16 vCPUs (Intel Xeon).", "the scattering's phase shifts, for any resonances: 95 s on 16 vCPUs (Intel Xeon).", "HSE06 relaxation in VASP (64 atoms): 646 s on 16 vCPUs (Intel Xeon).", "HSE06 single point, with the orbitals' phases, in VASP (64 atoms): 271 s on 16 vCPUs (Intel Xeon).", "HSE06 force constants in VASP, 8 runs (64 atoms): 816 to 1,393 s each on 16 vCPUs (AMD EPYC, Intel Xeon).", "PBEsol relaxation in VASP, 2 runs (64 atoms): 286 to 660 s each on 16 vCPUs (AMD EPYC).", "PBEsol force constants in VASP (64 atoms): 1,578 s on 16 vCPUs (AMD EPYC).", "PBEsol relaxation in VASP, 2 runs (64 atoms): 356 to 562 s each on 32 vCPUs (Intel Xeon)."]}